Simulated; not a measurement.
{"formula": "MnSb2S4", "space_group": "Pnma", "property": "orbital make-up of the electronic states", "method": {"name": "r²SCAN, with Löwdin's projections of the states", "program": "our DFT code", "known_error": "In our tests on 61 crystals, our DFT code and VASP agreed within 0.05 eV on a centre and 1 point on a share nine times in ten, but another choice of orbitals often changes a share by 10 to 60% of itself, and typically moves a centre by 0.1 eV, or by 0.3 for an early metal's d and 0.7 for a metal's p."}, "notes": ["Our DFT code projects the states on free atoms' orbitals, made orthogonal by Löwdin's method, and our own script averages over energy, so counts and shares are approximate.", "A shell's centre is the mean energy of the middle 80% of its filled states, over all its element's atoms, and its marks are the means around their 10% and 90% points. Its count includes its share of the bonds, so a formally empty shell has one too.", "Energies are from the valence-band top, and states are counted down to −12 eV, or −17 for Sb 5s, Sb 5p and S 3p. A shell may have gaps between its marks, so its centre is a mean and needn't be a level. Weight in a distant band can pull a mark far out, and the centre too.", "The shares of the highest filled and the lowest empty state are means over any states that are degenerate with them. Those within 0.3 eV can differ, since a flatter band nearby can outweigh that state.", "The rest of the states lies in shells that aren't named, such as most elements' outer s, or in no orbital, as between the atoms. Most metals' empty p shells aren't projected on, so their neighbours' counts and shares take in part of that weight.", "These states are calculated without spin–orbit coupling, which would split Sb 5p.", "The remaining notes are on the crystal's structure and ground state.", "A real form can lie above another if it is made at high pressure or temperature. DFT can also misrank two forms, as r²SCAN puts rutile above anatase, and hcp Co above bcc.", "A non-collinear magnetic order, of which none was calculated, may be lower.", "r²SCAN can choose the wrong magnetic order, or give one to a crystal that really has none."], "caution": "The crystal's structure or ground state is in some doubt; see the notes after the results.", "values": {"filled_shells": {"Mn 3d": {"electrons_per_atom": 5.3, "centre_eV": -2.82, "lower_mark_eV": -4.3, "upper_mark_eV": -0.9}, "Sb 5s": {"electrons_per_atom": 1.8, "centre_eV": -8.72, "lower_mark_eV": -14.1, "upper_mark_eV": -2.0}, "Sb 5p": {"electrons_per_atom": 2.4, "centre_eV": null, "lower_mark_eV": null, "upper_mark_eV": -1.7}, "S 3p": {"electrons_per_atom": 4.7, "centre_eV": -3.14, "lower_mark_eV": -6.1, "upper_mark_eV": -1.1}}, "shares_within_0.3_eV_of_the_valence_band_top_percent": {"S 3p": 61, "Mn 3d": 27, "Sb 5p": 5, "Sb 5s": 4, "the rest": 3}, "shares_within_0.3_eV_of_the_conduction_band_bottom_percent": {"Sb 5p": 53, "S 3p": 20, "Mn 3d": 7, "Sb 5s": 3, "the rest": 18}, "shares_of_the_highest_filled_state_percent": {"S 3p": 62, "Mn 3d": 25, "Sb 5s": 6, "Sb 5p": 4, "the rest": 3}, "shares_of_the_lowest_empty_state_percent": {"Sb 5p": 57, "S 3p": 16, "Sb 5s": 4, "Mn 3d": 4, "the rest": 19}}, "structure": {"cell": {"a": 11.601, "b": 3.811, "c": 14.648}, "sites": [["Mn", "4c", 0.1838, 0.25, 0.1644], ["Sb", "4c", 0.0412, 0.25, 0.6183], ["Sb", "4c", 0.3583, 0.25, 0.4433], ["S", "4c", 0.0744, 0.25, 0.3149], ["S", "4c", 0.1964, 0.25, 0.7284], ["S", "4c", 0.2735, 0.25, 0.007], ["S", "4c", 0.4547, 0.25, 0.5948]], "relaxed_in": "r²SCAN", "starting_structure": "a measured one from the Crystallography Open Database"}, "ground_state": {"method": "r²SCAN", "program": "our DFT code", "energy_above_hull_meV_per_atom": 12, "magnetic_order": "antiferromagnetic"}, "notes_on_the_results": {"notes": ["Part of Sb 5p lies far down, among the s bands, which pull its lower mark down to −12.7 eV, and can pull its centre too, which comes out at −4.80 eV, so neither is given as a value.", "The remaining notes are on the crystal's structure and ground state.", "Another structure of this formula, one from the Materials Project in space group C2/m, lies 9 meV per atom below the crystal.", "Without a U, the gap in r²SCAN of a compound with moments on an open d shell can be several times too narrow."]}, "run_times": {"this_property": ["Our DFT code, r²SCAN single point with density of states (56 atoms, 36 k-points, 160-point k-mesh for the density of states, spin-polarised): 13 min on 16 vCPUs (AMD EPYC)."]}}